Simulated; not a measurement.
{"guest": "Ru", "face": "ScSi(010)", "about": "Ru in place of Sc, from the face inwards. That bears on whether it gathers at the face of a growing film of ScSi, or is buried in it. The face was cut from the crystal with a = 3.98, b = 9.87, c = 3.66 Å, with Sc outermost.", "method": "Plane-wave PAW DFT in VASP 6.6.1, with its usual datasets at 450 eV. rev-vdW-DF2 made the structures, from the proposals of the learned potential PET-MAD. RPBE, BEEF-vdW and r²SCAN+rVV10 are single points on those, with all lengths scaled to each one's own lattice. The face is an ideal one, in a small cell with no other defect, and energies are electronic unless they say otherwise. The slab is Sc24Si24, 12.5 Å thick with its lowest 16 atoms held, in a cell of 0.58 nm² by 26.1 Å. Its k-mesh is 3×3 for structures and 4×4 shifted for energies, which are extrapolated from a Gaussian smearing of 0.2 eV, and have a dipole correction. The slab's runs have no spin, and each state was tested for a magnet from one start in rev-vdW-DF2. Against rev-vdW-DF2's, lengths are +1.2% in RPBE, +0.1% in BEEF-vdW, +0.2% in r²SCAN+rVV10. The guest is counted from solid Ru, and the atom that it replaces from solid Sc, which needn't be in equilibrium with this compound.", "search": "One Sc atom was replaced in each of 3 of its planes. At each site, PET-MAD relaxed 32 starts up to 1.5 Å off the site, and DFT the lowest one or two that stayed within 2.4 Å of it and left the other atoms on theirs. Any structure in which whole planes of the film had slid was set aside, even if lower, since these values are for the unfaulted film. The guest may be lower between the atoms, on top of the face, or where a neighbour has filled the site, none of which is sought here, and nor is any barrier.", "known_errors": ["Our check against measurements, mostly quoted ones, had only lone atoms in pure metals, with no halogen and only two on a lattice site. It added the interstitials' zero-point energies. For the deepest H's energy against the enthalpy of solution in the bulk, in 14 cases (H), rev-vdW-DF2 was off by a mean 0.11 eV (24% of their mean size), and by 21% in the changes between them, which met our mark. The first figure is 42% in RPBE, 52% in BEEF-vdW and 23% in r²SCAN+rVV10. For the face's state against the deepest, beside the enthalpy of segregation, in 15 cases (C, S, Si and H), rev-vdW-DF2 was off by a mean 0.29 eV (23% of their mean size), and by 56% in the changes between them, which missed our mark. The first figure is 25% in RPBE, 25% in BEEF-vdW and 30% in r²SCAN+rVV10. Those on a lattice site were off by 0.70 eV (50%) and 0.75 eV (79%), against measurements that we had marked beforehand as weak.", "In random samples, the differences between a case's states and tops moved by a mean 0.01 eV (1% of their mean size) and at most 0.10 eV, in 174 cases, with two more k-points each way in rev-vdW-DF2. Lone atoms' formation energies then moved by a mean 0.01 eV (1% of their mean size) and at most 0.14 eV, in 171 cases. The Bader charges' grid wasn't tested.", "Our DFT code, a second code with its own datasets, differed on the energies between states and tops by a mean 0.02 eV (1% of their mean size) and at most 0.14 eV, in 122 cases, and in r²SCAN+rVV10 by a mean 0.02 eV (1% of their mean size) and at most 0.15 eV, in 122 cases. It didn't repeat the formation energies.", "On lattice sites, a larger slab moved those differences in rev-vdW-DF2 by a mean 0.11 eV (13% of their mean size) and at most 0.53 eV, in 18 cases, and the formation energies by a mean 0.09 eV (5% of their mean size) and at most 0.59 eV, in 20 cases.", "Between the atoms, a larger slab moved those differences in rev-vdW-DF2 by a mean 0.08 eV (4% of their mean size) and at most 0.37 eV, in 9 cases, and the formation energies by a mean 0.05 eV (4% of their mean size) and at most 0.20 eV, in 9 cases.", "With three times the starts, on the same potential, 1 of 119 states and 1 of 15 tops were new or over 0.05 eV lower."], "sites": [{"site_under_the_outermost_atoms_Å": 0.0, "the_guest_lies": "in the site", "formation_energy_eV": {"rev-vdW-DF2": 1.36, "RPBE": 1.16, "BEEF-vdW": 1.17, "r²SCAN+rVV10": 1.45, "range": "0.29 eV, 23% of their mean size", "signs": "agree"}, "energy_over_that_at_4.8_Å_eV": {"rev-vdW-DF2": -0.41, "RPBE": -0.5, "BEEF-vdW": -0.39, "r²SCAN+rVV10": -0.5, "range": "0.11 eV, 24% of their mean size", "signs": "agree"}, "in_rev-vdW-DF2": {"move_off_the_site_Å": 0.53, "height_over_the_clean_face's_outermost_atoms_Å": -0.53, "nearest_neighbours_Å": {"Si": [2.53, 2.53, 2.61, 2.61, 2.61, 2.61], "Sc": [2.83, 2.84]}, "bader_charge_e": -0.67, "largest_move_of_a_film_atom_Å": 0.11, "it_and_its_neighbours_Å": "Ru 0.00 0.00 -0.53; Si -1.98 0.01 -2.11; Si 1.98 0.00 -2.11; Si -1.90 -1.78 -0.35; Si 1.90 -1.78 -0.35; Si -1.90 1.79 -0.35; Si 1.90 1.78 -0.35; Sc 0.00 -1.86 -2.66; Sc 0.00 1.87 -2.66"}}, {"site_under_the_outermost_atoms_Å": 2.6, "the_guest_lies": "in the site", "formation_energy_eV": {"rev-vdW-DF2": 2.0, "RPBE": 1.84, "BEEF-vdW": 1.8, "r²SCAN+rVV10": 2.16, "range": "0.36 eV, 18% of their mean size", "signs": "agree"}, "energy_over_that_at_4.8_Å_eV": {"rev-vdW-DF2": 0.23, "RPBE": 0.18, "BEEF-vdW": 0.24, "r²SCAN+rVV10": 0.21, "range": "0.06 eV, 28% of their mean size", "signs": "agree"}, "in_rev-vdW-DF2": {"move_off_the_site_Å": 0.39, "height_over_the_clean_face's_outermost_atoms_Å": -2.82, "nearest_neighbours_Å": {"Si": [2.48, 2.48, 2.51, 2.73, 2.92, 2.93]}, "bader_charge_e": -0.63, "largest_move_of_a_film_atom_Å": 0.19, "it_and_its_neighbours_Å": "Ru 0.00 0.00 -2.82; Si 1.54 -1.83 -2.16; Si 1.54 1.84 -2.16; Si -0.33 0.00 -5.31; Si 1.53 0.01 -0.55; Si -2.27 -1.69 -2.11; Si -2.27 1.71 -2.11"}}, {"site_under_the_outermost_atoms_Å": 4.8, "the_guest_lies": "in the site", "formation_energy_eV": {"rev-vdW-DF2": 1.77, "RPBE": 1.66, "BEEF-vdW": 1.56, "r²SCAN+rVV10": 1.95, "range": "0.39 eV, 22% of their mean size", "signs": "agree"}, "in_rev-vdW-DF2": {"move_off_the_site_Å": 0.08, "height_over_the_clean_face's_outermost_atoms_Å": -4.9, "nearest_neighbours_Å": {"Si": [2.56, 2.64, 2.64, 2.66, 2.66, 2.86, 2.88]}, "bader_charge_e": -0.49, "largest_move_of_a_film_atom_Å": 0.26, "it_and_its_neighbours_Å": "Ru 0.00 0.00 -4.90; Si -0.01 0.00 -2.34; Si 1.88 -1.79 -5.40; Si 1.88 1.79 -5.40; Si -1.91 -1.78 -5.40; Si -1.91 1.79 -5.40; Si 1.93 0.00 -7.01; Si -1.96 0.00 -7.02"}}], "doubts": ["Some of these results are doubtful; see the notes after them."], "notes_on_the_results": {"doubts": ["The state at 4.8 Å may be a magnet, as its test with spin gave no usable energy."]}, "run_times": ["rev-vdW-DF2 single points on a crystal at several volumes in VASP, 3 runs (2 to 4 atoms): 370 to 665 s each on 16 vCPUs (AMD EPYC).", "RPBE single points on a crystal at several volumes in VASP, 3 runs (2 to 4 atoms): 45 to 237 s each on 16 vCPUs (AMD EPYC).", "BEEF-vdW single points on a crystal at several volumes in VASP, 3 runs (2 to 4 atoms): 384 to 801 s each on 16 vCPUs (AMD EPYC, Intel Xeon).", "r²SCAN+rVV10 single points on a crystal at several volumes in VASP, 3 runs (2 to 4 atoms): 132 to 716 s each on 16 vCPUs (AMD EPYC, Intel Xeon).", "a search with the learned potential PET-MAD, 4 runs (48 atoms): 28 to 41 s each on 16 vCPUs (AMD EPYC, Intel Xeon).", "rev-vdW-DF2 relaxation of a slab in VASP, with the learned potential PET-MAD choosing the steps, 6 runs (48 atoms): 403 to 739 s each on 16 vCPUs (AMD EPYC, Intel Xeon).", "rev-vdW-DF2 single point on a slab in VASP, with Bader's charges by critic2, 4 runs (48 atoms): 404 to 525 s each on 16 vCPUs (AMD EPYC, Intel Xeon).", "RPBE, BEEF-vdW and r²SCAN+rVV10 single points on a slab in VASP, 4 runs (48 atoms): 854 to 1,964 s each on 16 vCPUs (AMD EPYC, Intel Xeon).", "rev-vdW-DF2 test for spin in VASP, 4 runs (48 atoms): 1,075 to 6,553 s each on 16 vCPUs (AMD EPYC, Intel Xeon)."]}